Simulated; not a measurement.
{"formula": "MnSn2", "space_group": "I4/mcm", "property": "relaxed structure and ground state", "method": {"name": "revPBE", "program": "dft", "in_general": "The crystal is relaxed with density functional theory in a plane-wave PAW code, using revPBE, a GGA functional, with spin. DFT starts from a learned potential's guess (PET-MAD or PET-OMat) where that lies near the starting structure, and from the starting structure too where the guess goes far. A few collinear magnetic orders are tried wherever a moment survives, and the relaxation keeps the starting symmetry unless such an order lowers it. All this is at 0 K, for perfectly ordered crystals, without zero-point energy, spin–orbit coupling, a Hubbard U or long-range dispersion forces."}, "structure": {"cell": {"a": 6.747, "c": 5.475}, "sites": [["Mn", "4a", 0, 0, 0.25], ["Sn", "8h", 0.1628, 0.6628, 0]], "relaxed_in": "revPBE", "starting_structure": "a measured one from the Crystallography Open Database", "before_relaxation": {"space_group": "I4/mcm", "cell": {"a": 6.644, "c": 5.421}, "sites": [["Mn", "4a", 0, 0, 0.25], ["Sn", "8h", 0.1614, 0.6614, 0]]}}, "values": {"volume_Å3_per_atom": 20.77, "density_g_per_cm3": 7.79, "formation_energy_eV_per_atom": 0.029, "band_gap_eV": 0.0, "magnetic_order": "antiferromagnetic", "net_spin_moment_μB_per_formula_unit": 0.0, "largest_atomic_spin_moment_μB": 2.88}, "measured": ["Measured at 157 K: a = 6.644 Å and c = 5.421 Å (Dong and DiSalvo, Acta Crystallographica E, 2005; COD 2207460). The relaxed volume is 4.2% larger. In the measured cell, the relaxed fractional coordinates put every atom within 0.02 Å of its measured place."], "notes_on_the_results": {"notes": ["Relaxed MnSn₂: space group I4/mcm, 6 atoms in the primitive cell, 20.77 Å³ per atom, 7.79 g/cm³", "Neighbours: Mn has 2 Mn at 2.74 Å and 8 Sn at 2.87 Å. Sn has 4 Mn at 2.87 Å and 11 Sn at 3.11 to 3.57 Å.", "Formation energy: 0.029 eV per atom, from α-Mn (space group I-43m, taken as ferrimagnetic, unlike the real metal) and grey Sn (space group Fd-3m).", "Magnetism: antiferromagnetic, with no net moment. Spins are parallel out to 2.74 Å, and opposed in half of the Mn–Mn pairs at 4.77 Å and in none at 5.47 Å. The spins form alternating (110) layers, 4.8 Å apart. The moments within atomic spheres, whose radii are about 0.4 of each atom's shortest bond and so grow with it, are Mn ±2.88; Sn ±0.08 and 0.00 μB.", "This is the lowest state found from 15 collinear starts. On the structure relaxed from parallel spins, rougher runs with fewer k-points give the states these energies in meV per Mn, by the share of Mn–Mn pairs that are opposed: this order (none at 2.73 Å and half at 4.76 Å), −24; half at 2.73 Å and all at 4.76 Å, −11.7; parallel, 0; half at 2.73 Å and half at 4.76 Å, +42; all at 2.73 Å and all at 4.76 Å, +61. With each relaxed and with the full k-points, this state lies 32 meV per Mn below parallel spins. The list leaves out further states, from +59 up.", "Band gap (revPBE): none, so it is a metal. The density of states at the Fermi level, averaged over about 0.1 eV, is 0.58 per eV per atom."]}, "run_times": {"this_calculation": ["revPBE single point, 16 runs: from 5 s (6 atoms, 256 k-points, light settings) to 21 s (24 atoms, 64 k-points, spin-polarised, light settings) on 4 vCPUs (AMD EPYC), summing to 2.9 min.", "revPBE single point, 3 runs (12 atoms, spin-polarised): from 5 s (128 k-points, light settings) to 12 s (384 k-points) on 16 vCPUs, summing to 22 s.", "revPBE relaxation (6 atoms, 7×7×7 k-mesh, spin-polarised, 6 steps): 14 s on 4 vCPUs (AMD EPYC).", "revPBE relaxation, 3 runs (spin-polarised): from 8 s (6 atoms, 9×9×9 k-mesh, 4 steps) to 13 s (12 atoms, 384 k-points, 3 steps) on 16 vCPUs, summing to 29 s.", "revPBE single point with band energies (12 atoms, 384 k-points, bands at 154 k-points, spin-polarised): 40 s on 16 vCPUs (Intel Xeon).", "Together these used 37 vCPU-minutes."]}}